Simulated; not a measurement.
{"formula": "Sr2YHfO6", "space_group": "P2_1/c", "property": "Bader charges", "method": {"name": "r²SCAN, with Bader's analysis of the density", "program": "our DFT code", "known_error": "In our tests on over 100 crystals, our DFT code's and VASP's mean charges of an element differed by 0.01 e in the median, and by about 0.3 e at most, in perchlorates, where our DFT code's match a calculation with all the electrons."}, "notes": ["A Bader charge is not an oxidation state: in a salt it's usually smaller, and in an alloy it also counts how the atoms share the space.", "Our own script averages the atoms' charges, and gives any maximum of the density on a bond between two like atoms of a non-metal or metalloid to those atoms.", "Electrons between the atoms, as in an electride, count as an atom's unless the density has a maximum there.", "The values leave out spin–orbit coupling.", "The remaining notes are on the crystal's structure and ground state.", "r²SCAN can give a metal moments that are too large, or that the real one lacks, and can choose the wrong order."], "caution": "The crystal's structure or ground state is in some doubt; see the notes after the results.", "values": {"mean_charges_e": {"Sr": 1.61, "Y": 2.2, "Hf": 2.68, "O": -1.35}, "mean_basin_volumes_Å3": {"Sr": 16.8, "Y": 12.1, "Hf": 9.9, "O": 15.2}}, "structure": {"cell": {"a": 5.863, "b": 5.995, "c": 10.202, "beta": 125.06}, "sites": [["Sr", "4e", 0.2617, 0.0432, 0.7484], ["Y", "2a", 0, 0, 0], ["Hf", "2d", 0.5, 0, 0.5], ["O", "4e", 0.1678, 0.0326, 0.2603], ["O", "4e", 0.2645, 0.7009, 0.0467], ["O", "4e", 0.3539, 0.2207, 0.052]], "relaxed_in": "r²SCAN", "starting_structure": "a calculated one from the Alexandria database"}, "ground_state": {"method": "r²SCAN", "program": "our DFT code", "energy_above_hull_meV_per_atom": 107, "magnetic_order": "ferromagnetic"}, "notes_on_the_results": {"notes": ["The remaining notes are on the crystal's structure and ground state.", "The crystal's carriers and moments are those of holes in its anions' p bands. A functional without exact exchange spreads such holes too far, and so can a hybrid on the same symmetric structure. A real crystal would probably trap them, on single anions or in bonds between two, and not be a magnetic metal."]}, "run_times": {"this_property": ["Our DFT code, r²SCAN single point with Bader charges (20 atoms, 294 k-points, spin-polarised): 66 s on 16 vCPUs (AMD EPYC)."]}}